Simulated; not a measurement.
{"series": "Scattering at Pt2Al3(01-12), with roughness on the atoms' scale", "what_changes": "the roughness", "about": "These values are gathered from the members' own records, and the series may have further members that aren't given here. A pair of members is compared in the methods that have both. The methods disagree on it if two put it in opposite orders, each by more than any stated margin, and it's otherwise too close to tell if one is within that margin. Signs are counted likewise. A percentage is null where the mean size is within the margin. Agreement between methods doesn't show that they're right.", "quantities": [{"quantity": "drift_lost", "methods_and_checks": ["Plane-wave PAW DFT in the DFT code gave the probabilities with which the face reflects each Bloch state at the Fermi level of a half-infinite crystal into each other one. Boltzmann's equation then gave what that costs a current along the face, with the crystal's own band velocities and one mean free path for all states. Nothing is fitted. Structures were relaxed in r²SCAN (with rVV10 under a sheet), in cells about 1 nm wide, but for steps and ordered layers. A learned potential first relaxed any defects and roughness, and annealed or melted any cover that was laid at random, which may have ordered. All methods share those structures. Faces and their endings were chosen by their geometry, and not by their energies. drift_lost is 0 for a face that keeps every electron's velocity along it, and 1 for a diffuse one, and it passes 1 where electrons are turned back. One minus it is the specularity that gives a thick film the same resistivity under Fuchs' boundary condition on this crystal's own Fermi surface. That isn't the one that the free-electron formula would fit, nor the share that keeps its wavevector. The added resistivity times the thickness is for one such face on a film that is much thicker than the mean free path, and doesn't depend on that path. Both are means over the current's directions in the face, unless one is named. A point defect's cross-section is the rise in drift_lost over the flat bare face's, times the area for each defect. The atoms are frozen. Left out are roughness on scales beyond the cell, any conduction by surface states or by a covering layer itself, collisions while an electron lingers at the face, and a thin film's own quantised bands. This method missed its lab check. The main method differed from 14 measured rises in resistivity of thin single-crystal films, of 6 elemental metals, by a factor of 1.8 on average (all too low), with a guessed roughness or cover and the other face diffuse. In the one magnet it was over fourfold too low. It differed from 12 measured effects of covering or roughening a face by a factor of 2.0 on average, and on differences between one metal's covers did hardly better than predicting none. Nearly all of those measurements are from one laboratory. No compound has a firm check. Earlier calculations of scattering at faces missed too. For adsorbates in eight small cells, a cutoff of 570 eV, a thicker slab and a denser self-consistent mesh each moved drift_lost by at most 1.5%, four times the summed k-points by at most 3% (but one bare face's by 7%), and a deeper and finer relaxation by at most 6%. Cells 1.5 times as wide moved it by at most 3% for four rough faces and by +13% for an oxidised one, and raised four lone adsorbates' cross-sections by 0 to 23%. A smearing of 0.2 eV can itself change a face's reflections. Quantum wave packets, in tight-binding models fitted to DFT, were run on wide unrelaxed films 4 to 10 nm thick, with a lifetime of 15 fs. Their rise over the bulk's resistivity was the following multiple of this model's for the same finite film: 1.07 to 1.4 for rough Cu(111) and Cu(100), 1.4 to 1.6 for rough Rh(111), 1.6 to 2.4 for rough Mo(100), 0.8 to 0.9 for flat Cu(111), 1.2 to 1.3 for flat Rh(111), and 1.6 to 1.9 for flat Mo(100). On flat Cu(100) they gave a rise of 2 to 4%, where this model gives under 0.5%."], "members": [{"member": "flat and bare", "r²SCAN": 0.518, "PBEsol": 0.516, "LAK": 0.524, "PBEsol+SOC": 0.544}, {"member": "half of a further layer, on random sites", "note": "A whole layer of the conductor is 2.12 Å thick.", "r²SCAN": 0.832, "PBEsol": 0.832, "LAK": 0.835, "PBEsol+SOC": 0.826}, {"member": "half of a further layer, as a strip between two straight steps", "note": "A whole layer of the conductor is 2.12 Å thick. Its steps are about 17.9 Å apart.", "r²SCAN": 0.572, "PBEsol": 0.564, "LAK": 0.573, "PBEsol+SOC": 0.581}], "agreement": {"margin": 0.02, "all methods": {"on_each_member's_sign": {"agree": 3, "disagree": 0}, "on_each_pair's_order": {"agree": 3, "disagree": 0}}, "PBEsol against r²SCAN": {"on_each_member's_sign": {"agree": 3, "disagree": 0}, "on_each_pair's_order": {"agree": 3, "disagree": 0}, "mean_difference": -0.00333, "mean_absolute_difference_as_percent_of_the_mean_size": 0.5, "mean_absolute_difference_in_changes_between_members_as_percent_of_their_mean_size": 2.5}, "LAK against r²SCAN": {"on_each_member's_sign": {"agree": 3, "disagree": 0}, "on_each_pair's_order": {"agree": 3, "disagree": 0}, "mean_difference": 0.00333, "mean_absolute_difference_as_percent_of_the_mean_size": 0.5, "mean_absolute_difference_in_changes_between_members_as_percent_of_their_mean_size": 1.6}, "PBEsol+SOC against r²SCAN": {"on_each_member's_sign": {"agree": 3, "disagree": 0}, "on_each_pair's_order": {"agree": 3, "disagree": 0}, "mean_difference": 0.00967, "mean_absolute_difference_as_percent_of_the_mean_size": 2.1, "mean_absolute_difference_in_changes_between_members_as_percent_of_their_mean_size": 10.2}}}]}